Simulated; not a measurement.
{"formula": "La3Mg2Zn7", "space_group": "R-3m", "property": "relaxed structure and formation energy", "method": {"name": "r²SCAN", "program": "dft", "known_error": "On alloys and other crystals with few anions or none in our tests, it missed measured formation enthalpies by 0.05 eV per atom and volumes by 1.5% on average. Its competing phases and elements may have used any of our builds. Put on one zero, their energies agreed within 0.13 meV per atom in nine of ten, but about one magnetic run in fifty ended in another state."}, "notes": ["A learned potential took the relaxation's first steps, and DFT finished it. No distortion of lower symmetry was looked for, except any that an order of spins or orbitals brings, so the crystal may be unstable against one.", "The hull is built from a list of measured and predicted phases of these elements, in the same method. Most of those were relaxed by a learned potential and then loosely by DFT, which in a few left the potential's cell as it was.", "The states at the Fermi level are averaged over about 0.1 eV.", "A label such as La1 counts that element's sites, in the structure's order.", "The formation energy is relative to double hcp La, hcp Mg and hcp Zn.", "Our list of phases has no other structure of this formula, so none was compared."], "values": {"formation_energy_eV_per_atom": -0.288, "energy_above_hull_meV_per_atom": 67, "cohesive_energy_eV_per_atom": 2.41, "band_gap_eV": 0.0, "states_at_fermi_level_per_eV_per_atom": 0.68, "unenhanced_sommerfeld_coefficient_mJ_per_K2_per_mol_of_atoms": 1.6, "density_g_per_cm3": 6.16, "volume_Å3_per_atom": 20.74, "magnetic_order": "none", "dimensions_of_bonding": 3, "is_polar": false, "nearest_neighbours_Å": {"Zn–Zn": 2.75, "Mg–Zn": 2.78, "La–Zn": 3.22, "La–Mg": 3.28}, "neighbours": {"La1": "6 Mg at 3.28 Å, 12 Zn at 3.62 Å and 2 La at 3.76 Å", "La2": "12 Zn (6 at 3.22, 3 at 3.32 and 3 at 3.35 Å) and 4 La (3 at 3.56 and 1 at 3.76 Å)", "Mg": "6 Zn at 2.78 Å, 3 La at 3.28 Å and 3 Mg at 3.28 Å", "Zn1": "6 Zn at 2.75 Å and 6 La at 3.35 Å [icosahedron]", "Zn2": "5 Zn (1 at 2.75, 2 at 2.82 and 2 at 2.87 Å), 2 Mg at 2.78 Å and 5 La (2 at 3.22, 1 at 3.32 and 2 at 3.62 Å) [icosahedron]"}, "lowest_mixture_of_other_formulas": [{"formula": "LaMgZn2", "space_group": "Fm-3m", "share_of_atoms": 0.667, "formation_energy_eV_per_atom": -0.341, "structure_is_from": "the Materials Project"}, {"formula": "LaZn4", "space_group": "Cmcm", "share_of_atoms": 0.208, "formation_energy_eV_per_atom": -0.372, "structure_is_from": "the Materials Project"}, {"formula": "LaZn2", "space_group": "Imma", "share_of_atoms": 0.125, "formation_energy_eV_per_atom": -0.4, "structure_is_from": "the Materials Project"}], "energy_above_that_mixture_meV_per_atom": 67}, "structure": {"cell": {"a": 5.683, "c": 26.693}, "sites": [["La", "3a", 0, 0, 0], ["La", "6c", 0, 0, 0.1407], ["Mg", "6c", 0, 0, 0.3336], ["Zn", "3b", 0, 0, 0.5], ["Zn", "18h", 0.1653, 0.8347, 0.2492]], "relaxed_in": "r²SCAN", "before_relaxation": {"source": "a calculated one from the Alexandria database", "space_group": "R-3m", "cell": {"a": 5.718, "c": 26.954}, "sites": [["La", "3a", 0, 0, 0], ["La", "6c", 0, 0, 0.1411], ["Mg", "6c", 0, 0, 0.3341], ["Zn", "3b", 0, 0, 0.5], ["Zn", "18h", 0.1646, 0.8354, 0.2491]]}}, "notes_on_the_results": {"notes": ["No lower state came from starting with parallel or opposed spins."]}, "run_times": {"relaxation_and_ground_state": ["The learned potential PET-MAD, first guess at the structure, which DFT may not use (12 atoms): 11 s on 4 vCPUs (AMD EPYC).", "r²SCAN single point, 9 runs (12 atoms): from 11 s (200 k-points, light settings) to 26 s (196 k-points, spin-polarised, light settings) on 4 vCPUs (AMD EPYC), summing to 2.7 min.", "r²SCAN single point, 3 runs (24 atoms, spin-polarised, light settings): from 11 s (98 k-points) to 18 s (100 k-points) on 16 vCPUs (AMD EPYC), summing to 40 s.", "r²SCAN relaxation (12 atoms, 196 k-points, 5 steps): 8 s on 16 vCPUs (AMD EPYC).", "r²SCAN single point with band energies (12 atoms, 196 k-points, bands at 98 k-points): 11 s on 16 vCPUs (AMD EPYC).", "Together these used 27 vCPU-minutes."]}}